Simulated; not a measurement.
{"formula": "Cs2OsBr2F4", "space_group": "Fmmm", "property": "effective masses", "method": {"name": "r²SCAN+rVV10 without spin–orbit coupling or phonons, as the bare bands' conductivity masses, averaged over each edge's carriers at 300 K", "program": "The DFT code and BoltzTraP2 26.3.1"}, "notes": ["A carrier's mass is the harmonic mean over directions.", "The distance to the next band is the least at one k-point, among the states within 0.1 eV of the edge.", "Spin–orbit coupling on its heavy atoms can change the masses markedly.", "The moments are held in their order, which a real crystal may have lost at 300 K. Another order, even of nearly the same energy, can halve or double a heavy mass.", "Values are capped at 50 mₑ. A heavier mass is only rough, and the interpolation's noise can make it far too light.", "The remaining notes are on the crystal's structure and ground state.", "Without a U, the gap in r²SCAN+rVV10 of a compound with moments on an open d shell can be several times too narrow.", "The magnetic orders were compared without spin–orbit coupling, which is strong on Os, and can change which is lowest.", "r²SCAN+rVV10 can choose the wrong magnetic order, or give one to a crystal that really has none."], "caution": "Some of these results are doubtful; see the notes after them.", "values": {"electron_mass_mₑ": 11, "electron_masses_by_direction_mₑ": {"along a": 4.6, "along b": 18, "along c": "over 50"}, "electron_density_of_states_mass_mₑ": 12, "effective_density_of_conduction_states_at_300_K_per_cm3": 1e+21, "distance_to_the_next_conduction_band_of_its_spin_eV": 0.36, "hole_mass_mₑ": 3.7, "hole_masses_by_direction_mₑ": {"along a": 2.0, "along c": 3.1, "along b": "over 50"}, "hole_density_of_states_mass_mₑ": 4.4, "effective_density_of_valence_states_at_300_K_per_cm3": 2.3e+20, "distance_to_the_next_valence_band_of_its_spin_eV": 0.53}, "structure": {"cell": {"a": 8.435, "b": 9.692, "c": 10.442}, "sites": [["Cs", "8f", 0.25, 0.25, 0.25], ["Os", "4a", 0, 0, 0], ["Br", "8g", 0.2949, 0, 0], ["F", "8h", 0, 0.1974, 0], ["F", "8i", 0, 0, 0.1901]], "relaxed_in": "r²SCAN+rVV10", "starting_structure": "a calculated one from the Alexandria database"}, "ground_state": {"method": "r²SCAN+rVV10", "program": "dft", "energy_above_hull_meV_per_atom": 27, "magnetic_order": "antiferromagnetic"}, "notes_on_the_results": {"notes": ["Electrons: 4.63 mₑ along a, 18.2 along b and 280 along c, with a harmonic mean of 10.9. Their density-of-states mass, with all bands and valleys, is 11.7 mₑ. At the edge's own wavevector, the next band of its spin lies 0.48 eV higher. Among the states within 0.1 eV of the edge, that vertical distance falls to about 0.36 eV.", "Holes: 2.05 mₑ along a, 3.11 along c and 1800 along b, with a harmonic mean of 3.70. Their density-of-states mass, with all bands and valleys, is 4.42 mₑ. At the edge's own wavevector, the next band of its spin lies 0.54 eV lower. Among the states within 0.1 eV of the edge, that vertical distance falls to about 0.53 eV.", "The gap of these bands, 0.59 eV, is well under HSE06's, 1.91, so their edges may be other states than the real ones, or have other shapes.", "The magnetic cell is twice as large as the crystal's primitive cell. That folds the bands, so the next band can be the same one, brought from another wavevector.", "The remaining notes are on the crystal's structure and ground state.", "The crystal's relaxation began in space group I4/mmm with 9 atoms in the primitive cell, and didn't keep that symmetry.", "By the formula's charges, its Os has four 5d electrons, and in an octahedron spin–orbit coupling usually leaves such an ion with no moment (J = 0). So the real crystal may well have no moments on Os, and no order of them. In our tests K₂OsBr₆ and Ba₂YIrO₆ kept their moments even with the coupling, though both are really non-magnetic (Warzanowski et al., doi:10.1103/PhysRevB.108.125120, 2023; and Hammerath et al., arXiv:1707.06027, 2017)."], "on_the_method": {"known_error": "We have no test on magnets or on bands as narrow as its electrons' and holes', whose masses depend strongly on the functional, and whose real carriers often hop as small polarons."}}, "run_times": {"this_property": ["r²SCAN+rVV10 single point with band energies, 5 runs (18 atoms, 108 k-points, spin-polarised): from 10 s (bands at 1 k-point) to 74 s (bands at 320 k-points) on 16 vCPUs, summing to 3.8 min.", "BoltzTraP2, band interpolation and Boltzmann transport (18 atoms, 6 bands, 190 irreducible k-points): 3 s on 4 vCPUs (AMD EPYC).", "Together these used 62 vCPU-minutes."]}}